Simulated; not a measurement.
{"formula": "V2Rh9Cu", "space_group": "P4/mmm", "property": "orbital make-up of the electronic states", "method": {"name": "r²SCAN, with Löwdin's projections of the states", "program": "our DFT code", "known_error": "In our tests on 61 crystals, our DFT code and VASP agreed within 0.05 eV on a centre and 1 point on a share nine times in ten, but another choice of orbitals often changes a share by 10 to 60% of itself, and typically moves a centre by 0.1 eV, or by 0.3 for an early metal's d and 0.7 for a metal's p."}, "notes": ["Our DFT code projects the states on free atoms' orbitals, made orthogonal by Löwdin's method, and our own script averages over energy, so counts and shares are approximate.", "A shell's centre is the mean energy of the middle 80% of its filled states, over all its element's atoms, and its marks are the means around their 10% and 90% points. Its count includes its share of the bonds, so a formally empty shell has one too.", "Energies are from the Fermi level, and states are counted down to −12 eV, or −17 for V 3d. A shell may have gaps between its marks, so its centre is a mean and needn't be a level. Weight in a distant band can pull a mark far out, and the centre too.", "Densities of states are of both spins, and are converged to about 5%, except beside narrow peaks and in dips. Those at the Fermi level are averaged over about 0.1 eV, so beside a steep edge they take in its tail.", "The rest of the states lies in shells that aren't named, such as most elements' outer s, or in no orbital, as between the atoms. Most metals' empty p shells aren't projected on, so their neighbours' counts and shares take in part of that weight."], "values": {"filled_shells": {"V 3d": {"electrons_per_atom": 3.7, "centre_eV": -2.37, "lower_mark_eV": -5.1, "upper_mark_eV": -0.5}, "Rh 4d": {"electrons_per_atom": 8.2, "centre_eV": -3.02, "lower_mark_eV": -5.3, "upper_mark_eV": -0.8}, "Cu 3d": {"electrons_per_atom": 9.7, "centre_eV": -2.65, "lower_mark_eV": -4.3, "upper_mark_eV": -1.2}}, "states_at_the_fermi_level_per_eV_per_atom": 0.83, "mean_states_per_eV_per_atom_in_ranges_from_the_fermi_level": {"−1.5 to 0 eV": 1.27, "−0.3 to 0 eV": 0.93, "0 to 0.3 eV": 0.68, "0 to 1.5 eV": 1.07}, "shares_at_the_fermi_level_percent": {"Rh 4d": 69, "V 3d": 16, "Cu 3d": 3, "the rest": 12}, "states_at_the_fermi_level_per_eV_per_atom_of_its_element": {"V 3d": 0.79, "Rh 4d": 0.76, "Cu 3d": 0.34}}, "structure": {"cell": {"a": 3.772, "c": 11.3}, "sites": [["V", "2g", 0, 0, 0.3273], ["Rh", "1c", 0.5, 0.5, 0], ["Rh", "2e", 0, 0.5, 0.5], ["Rh", "2h", 0.5, 0.5, 0.3352], ["Rh", "4i", 0, 0.5, 0.1706], ["Cu", "1a", 0, 0, 0]], "relaxed_in": "r²SCAN", "starting_structure": "a calculated one from the Alexandria database"}, "ground_state": {"method": "r²SCAN", "program": "our DFT code", "energy_above_hull_meV_per_atom": 14, "magnetic_order": "none"}, "notes_on_the_results": {"notes": ["Within 1.5 eV of the Fermi level the density of states, per eV and atom and averaged over about 0.1 eV, is highest (1.56) at +1.25 eV. Within 1.5 eV of the Fermi level it is lowest (0.65) at +0.20 eV."]}, "run_times": {"this_property": ["Our DFT code, r²SCAN single point with density of states (12 atoms, 400 k-points, 1,734-point k-mesh for the density of states): 20 s on 16 vCPUs (AMD EPYC)."]}}